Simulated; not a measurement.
{"material": "amorphous Ga₀.₈B₀.₂O₀.₉₁N₀.₃₉ on GaN", "family": "amorphous insulators on GaN and silicon carbide", "design": {"channel": "GaN", "host": "Ga", "guest": "B", "share": 0.2, "nitrogen": 0.3}, "what": "one cell of amorphous Ga₀.₈B₀.₂O₀.₉₁N₀.₃₉", "formula": "Ga45B11N22O51", "method": "Quenched from the melt with the learned potential PET-MAD, which also gave the vibrations, and relaxed with its cell in r²SCAN (our DFT code). The gap with vibrations is from one snapshot, so its difference from the gap at rest is noisy. A gap is at Γ. It passes over one filled level for every 20 anions, and up to as many empty ones that are spread over fewer than ten atoms. The optical permittivity is from r²SCAN in VASP.", "check_against_measurements": {"summary": "Barriers for holes were compared with 18 photoemission values from three groups, mostly of simple oxides on GaN. A change of insulator within one group's values was 0.63 eV off, against 1.03 eV for predicting no change, but among the metal oxides alone it was hardly better than predicting no change. Barriers for electrons failed the same check (1.6 eV off, no better than no change), and oxynitrides, the interface's own dipole and the other properties are unchecked.", "properties": {"barrier for holes": {"bar": "missed, with an error in a change of 0.63 eV, where 0.5 was allowed and predicting no change gives 1.03", "least_change_taken_as_resolved": "0.65 eV"}}, "failed": {"barrier for electrons": "an error in a change of 1.63 eV, against a bar of 0.50 and 1.60 for predicting no change"}}, "known_limit": "Against 12 measured cases on GaN and SiC, ten of this method's conduction edges were within about 0.8 eV, as often high as low. MgO's was about 3 eV too low, and that of an oxide of Al and Ti 1.5 eV too high. So a change in the barrier for electrons between insulators was no better than predicting none.", "caveats": ["By our own rule, a cell is partly crystallised if its cations' strongest Bragg peak is over half a perfect crystal's. Glassy ones have 0.15 to 0.4 of it, and some lie between.", "The hybrid's gaps of these glasses can miss those of real films by about 2 eV either way. Silica's is 9.9 eV against a measured 8.9 (Afanas'ev and Stesmans, 2000), and MgO's barriers on GaN are 2.3 eV for holes and 0.1 for electrons, against a measured 1.2 and 2.8 (Supardan and colleagues, 2019)."], "quench_ps": 14.7, "partly_crystallised": false, "density_g_cm3": 4.516, "optical_permittivity_zz": 3.688, "gap_ev": {"r2scan": 2.048, "hse06": 3.015, "dielectric_dependent_pbe0": 3.933, "dielectric_dependent_pbe0_with_vibrations": 4.021}, "cations": {"B": {"anions_around": 3.0, "median_bond_angstrom": 1.399}, "Ga": {"anions_around": 4.067, "median_bond_angstrom": 1.894}}, "largest_force_left_ev_angstrom": 0.037, "structure_from_learned_potential": {"lattice_angstrom": [[11.742, 0.0, 0.0], [0.0, 11.742, 0.0], [0.0, 0.0, 11.742]], "sites_fractional": [["N", 0.5676, 0.8489, 0.3662], ["Ga", 0.6998, 0.6469, 0.1337], ["Ga", 0.6987, 0.556, 0.8743], ["O", 0.6579, 0.5073, 0.1927], ["O", 0.9524, 0.7864, 0.0204], ["B", 0.2728, 0.005, 0.3565], ["Ga", 0.8207, 0.0509, 0.9603], ["B", 0.1331, 0.6133, 0.9533], ["N", 0.1147, 0.1696, 0.1611], ["O", 0.2487, 0.119, 0.368], ["O", 0.3811, 0.7223, 0.9258], ["B", 0.2846, 0.2718, 0.9037], ["O", 0.5611, 0.2755, 0.149], ["O", 0.3211, 0.6442, 0.7449], ["O", 0.8388, 0.1802, 0.0793], ["N", 0.2763, 0.5142, 0.33], ["N", 0.953, 0.3028, 0.9551], ["Ga", 0.9731, 0.102, 0.1489], ["Ga", 0.6219, 0.8726, 0.9872], ["N", 0.62, 0.6309, 0.7547], ["B", 0.0738, 0.2912, 0.4913], ["N", 0.0386, 0.5344, 0.9445], ["N", 0.2595, 0.0366, 0.6267], ["O", 0.1375, 0.7134, 0.8888], ["O", 0.089, 0.8796, 0.8015], ["Ga", 0.5092, 0.9235, 0.7545], ["Ga", 0.7949, 0.0542, 0.3892], ["O", 0.0665, 0.4192, 0.7405], ["O", 0.7827, 0.1176, 0.8246], ["Ga", 0.6627, 0.4846, 0.3556], ["O", 0.3574, 0.0405, 0.18], ["O", 0.8107, 0.4095, 0.376], ["O", 0.9632, 0.948, 0.2034], ["Ga", 0.2695, 0.1679, 0.5113], ["O", 0.5838, 0.724, 0.0531], ["N", 0.494, 0.0796, 0.7888], ["Ga", 0.2689, 0.1656, 0.1204], ["N", 0.6348, 0.8726, 0.8284], ["O", 0.417, 0.2058, 0.5639], ["B", 0.0112, 0.64, 0.2522], ["Ga", 0.6955, 0.7674, 0.7311], ["O", 0.7715, 0.3667, 0.0193], ["Ga", 0.1412, 0.4983, 0.4034], ["Ga", 0.4876, 0.3781, 0.8624], ["O", 0.0835, 0.7251, 0.231], ["O", 0.0166, 0.9502, 0.5738], ["N", 0.8088, 0.0797, 0.5728], ["Ga", 0.479, 0.1198, 0.9452], ["Ga", 0.5494, 0.9799, 0.4466], ["Ga", 0.9091, 0.2917, 0.3715], ["O", 0.0127, 0.5927, 0.3652], ["B", 0.0927, 0.7595, 0.7897], ["Ga", 0.6407, 0.1598, 0.7829], ["Ga", 0.1447, 0.2811, 0.7077], ["O", 0.2002, 0.925, 0.3219], ["Ga", 0.2756, 0.753, 0.0699], ["O", 0.1763, 0.8771, 0.0673], ["O", 0.2841, 0.2407, 0.7797], ["Ga", 0.933, 0.4039, 0.8315], ["O", 0.5738, 0.2467, 0.9043], ["O", 0.1735, 0.5557, 0.5521], ["N", 0.9872, 0.04, 0.9808], ["N", 0.7281, 0.6228, 0.4107], ["Ga", 0.7992, 0.4433, 0.6443], ["O", 0.6625, 0.4401, 0.5709], ["Ga", 0.155, 0.2867, 0.2596], ["O", 0.2113, 0.6105, 0.0391], ["Ga", 0.1056, 0.0062, 0.6827], ["B", 0.6972, 0.1264, 0.5493], ["N", 0.367, 0.7537, 0.1992], ["Ga", 0.0555, 0.8963, 0.9625], ["Ga", 0.5395, 0.3134, 0.5578], ["O", 0.8875, 0.1507, 0.3061], ["O", 0.6444, 0.203, 0.6257], ["Ga", 0.9345, 0.6271, 0.0276], ["O", 0.8039, 0.7962, 0.6318], ["N", 0.0461, 0.1505, 0.7442], ["O", 0.3693, 0.84, 0.7551], ["O", 0.0571, 0.7001, 0.7005], ["N", 0.7479, 0.9458, 0.0482], ["O", 0.3471, 0.3711, 0.9261], ["N", 0.3183, 0.2988, 0.2103], ["O", 0.1647, 0.2809, 0.9343], ["O", 0.3269, 0.7683, 0.5001], ["O", 0.4796, 0.6282, 0.3136], ["Ga", 0.8694, 0.559, 0.4245], ["Ga", 0.5551, 0.5344, 0.6516], ["N", 0.0668, 0.3473, 0.3788], ["Ga", 0.0399, 0.1708, 0.9064], ["Ga", 0.4186, 0.7989, 0.3493], ["Ga", 0.0775, 0.3928, 0.0168], ["O", 0.8263, 0.5122, 0.79], ["O", 0.9368, 0.5905, 0.1798], ["O", 0.3296, 0.1685, 0.9719], ["Ga", 0.0529, 0.5523, 0.6536], ["Ga", 0.8514, 0.8617, 0.1263], ["O", 0.7804, 0.6189, 0.9974], ["O", 0.4132, 0.5586, 0.1296], ["O", 0.8497, 0.3134, 0.7166], ["O", 0.4969, 0.9387, 0.595], ["O", 0.9204, 0.517, 0.5707], ["Ga", 0.631, 0.3935, 0.0798], ["O", 0.3747, 0.9637, 0.4077], ["Ga", 0.4155, 0.5075, 0.4012], ["Ga", 0.8667, 0.9196, 0.5677], ["B", 0.4309, 0.998, 0.1126], ["Ga", 0.7075, 0.7762, 0.3689], ["O", 0.7718, 0.7584, 0.2148], ["N", 0.1764, 0.2871, 0.5535], ["Ga", 0.9035, 0.1745, 0.6631], ["N", 0.4996, 0.98, 0.0264], ["Ga", 0.3418, 0.9072, 0.5721], ["O", 0.8143, 0.8986, 0.4115], ["Ga", 0.2843, 0.4641, 0.1767], ["B", 0.3571, 0.735, 0.8064], ["Ga", 0.4683, 0.3025, 0.2656], ["B", 0.849, 0.283, 0.0223], ["N", 0.6467, 0.1047, 0.4388], ["N", 0.5275, 0.3843, 0.3957], ["O", 0.4349, 0.5594, 0.5498], ["O", 0.1322, 0.419, 0.1573], ["O", 0.9666, 0.2529, 0.5238], ["B", 0.4192, 0.6469, 0.2135], ["N", 0.5706, 0.4861, 0.9517], ["Ga", 0.1037, 0.8768, 0.2168], ["O", 0.4999, 0.3908, 0.7051], ["Ga", 0.3739, 0.1331, 0.7027], ["Ga", 0.4831, 0.617, 0.9909], ["Ga", 0.304, 0.6404, 0.5893]]}, "structure_after_r2scan": {"lattice_angstrom": [[11.777, -0.181, -0.1], [-0.181, 11.574, 0.08], [-0.1, 0.08, 11.82]], "sites_fractional": [["N", 0.5657, 0.8523, 0.3664], ["Ga", 0.6991, 0.6436, 0.1331], ["Ga", 0.6979, 0.557, 0.875], ["O", 0.6578, 0.5012, 0.1923], ["O", 0.9523, 0.7848, 0.0192], ["B", 0.2739, 0.0069, 0.3567], ["Ga", 0.8188, 0.0484, 0.9598], ["B", 0.1297, 0.6151, 0.9498], ["N", 0.118, 0.1654, 0.1598], ["O", 0.2453, 0.1199, 0.3702], ["O", 0.382, 0.7174, 0.9224], ["B", 0.284, 0.2722, 0.9032], ["O", 0.5591, 0.2689, 0.1511], ["O", 0.3217, 0.6354, 0.7432], ["O", 0.8424, 0.1768, 0.0798], ["N", 0.2791, 0.5126, 0.3311], ["N", 0.9525, 0.3023, 0.9526], ["Ga", 0.9755, 0.0981, 0.143], ["Ga", 0.6172, 0.8724, 0.9914], ["N", 0.6164, 0.6335, 0.758], ["B", 0.0733, 0.2908, 0.4905], ["N", 0.0344, 0.5328, 0.9444], ["N", 0.2585, 0.0357, 0.6264], ["O", 0.136, 0.7152, 0.8835], ["O", 0.0867, 0.8845, 0.7999], ["Ga", 0.5046, 0.9224, 0.7565], ["Ga", 0.7897, 0.0577, 0.3912], ["O", 0.0709, 0.4252, 0.7402], ["O", 0.7793, 0.1199, 0.828], ["Ga", 0.6632, 0.4822, 0.3544], ["O", 0.3661, 0.0468, 0.1845], ["O", 0.8103, 0.4096, 0.378], ["O", 0.9668, 0.9439, 0.2019], ["Ga", 0.2673, 0.1683, 0.5132], ["O", 0.5822, 0.7207, 0.055], ["N", 0.4891, 0.0792, 0.7915], ["Ga", 0.2708, 0.1654, 0.1189], ["N", 0.6317, 0.878, 0.8329], ["O", 0.4154, 0.208, 0.5657], ["B", 0.0123, 0.636, 0.2498], ["Ga", 0.6924, 0.7743, 0.7373], ["O", 0.775, 0.3649, 0.0231], ["Ga", 0.143, 0.4987, 0.4004], ["Ga", 0.4893, 0.3765, 0.862], ["O", 0.0881, 0.721, 0.2266], ["O", 0.0147, 0.9545, 0.57], ["N", 0.807, 0.0819, 0.5748], ["Ga", 0.4754, 0.1178, 0.9461], ["Ga", 0.5471, 0.9812, 0.4502], ["Ga", 0.9085, 0.2934, 0.3697], ["O", 0.0132, 0.5905, 0.3632], ["B", 0.0937, 0.7643, 0.7846], ["Ga", 0.6382, 0.159, 0.7857], ["Ga", 0.145, 0.2863, 0.7071], ["O", 0.2071, 0.9221, 0.3153], ["Ga", 0.2763, 0.7545, 0.0687], ["O", 0.1778, 0.8785, 0.0635], ["O", 0.2826, 0.2415, 0.7802], ["Ga", 0.9381, 0.4139, 0.8337], ["O", 0.5752, 0.2459, 0.9073], ["O", 0.1751, 0.5539, 0.548], ["N", 0.9854, 0.0386, 0.9786], ["N", 0.7275, 0.6231, 0.4112], ["Ga", 0.8001, 0.4475, 0.6469], ["O", 0.6627, 0.4417, 0.5745], ["Ga", 0.1577, 0.2796, 0.2625], ["O", 0.2076, 0.6125, 0.0357], ["Ga", 0.1043, 0.01, 0.6804], ["B", 0.6964, 0.1282, 0.5526], ["N", 0.3682, 0.7545, 0.198], ["Ga", 0.0548, 0.8968, 0.9595], ["Ga", 0.5421, 0.3126, 0.5577], ["O", 0.8856, 0.1508, 0.3073], ["O", 0.6437, 0.202, 0.6289], ["Ga", 0.9329, 0.6233, 0.0278], ["O", 0.8042, 0.8012, 0.6436], ["N", 0.0455, 0.1527, 0.7424], ["O", 0.3641, 0.8365, 0.7533], ["O", 0.0657, 0.7068, 0.6916], ["N", 0.7476, 0.9426, 0.0508], ["O", 0.3505, 0.3717, 0.9259], ["N", 0.3194, 0.2975, 0.2111], ["O", 0.1652, 0.2823, 0.9328], ["O", 0.3265, 0.7674, 0.4987], ["O", 0.4832, 0.6283, 0.3098], ["Ga", 0.8691, 0.5619, 0.4246], ["Ga", 0.5569, 0.5341, 0.6527], ["N", 0.069, 0.3436, 0.3761], ["Ga", 0.0364, 0.1719, 0.9019], ["Ga", 0.4155, 0.8002, 0.349], ["Ga", 0.08, 0.3898, 0.0177], ["O", 0.8233, 0.5148, 0.7922], ["O", 0.9357, 0.5855, 0.1786], ["O", 0.3275, 0.1661, 0.9714], ["Ga", 0.0571, 0.5564, 0.6479], ["Ga", 0.8525, 0.8574, 0.125], ["O", 0.7788, 0.6203, 0.9985], ["O", 0.4111, 0.5589, 0.1279], ["O", 0.8547, 0.318, 0.7169], ["O", 0.4961, 0.9375, 0.5974], ["O", 0.9199, 0.5241, 0.5716], ["Ga", 0.6334, 0.3862, 0.0786], ["O", 0.3752, 0.9688, 0.4107], ["Ga", 0.4196, 0.5075, 0.4012], ["Ga", 0.8648, 0.9222, 0.5679], ["B", 0.4354, 0.9995, 0.119], ["Ga", 0.7028, 0.7767, 0.3665], ["O", 0.7715, 0.7556, 0.2165], ["N", 0.1749, 0.2855, 0.5539], ["Ga", 0.9041, 0.18, 0.6619], ["N", 0.4977, 0.9787, 0.0306], ["Ga", 0.34, 0.907, 0.5731], ["O", 0.8091, 0.9002, 0.4143], ["Ga", 0.2856, 0.462, 0.1804], ["B", 0.3556, 0.7286, 0.805], ["Ga", 0.4697, 0.299, 0.2661], ["B", 0.8513, 0.2813, 0.0217], ["N", 0.6454, 0.1094, 0.4419], ["N", 0.5273, 0.3827, 0.3959], ["O", 0.4384, 0.5598, 0.5486], ["O", 0.1338, 0.4171, 0.1579], ["O", 0.9645, 0.2588, 0.5237], ["B", 0.4217, 0.6479, 0.2111], ["N", 0.5723, 0.4839, 0.9541], ["Ga", 0.1066, 0.8757, 0.2114], ["O", 0.5011, 0.3879, 0.7064], ["Ga", 0.3713, 0.1357, 0.7047], ["Ga", 0.4819, 0.6116, 0.9892], ["Ga", 0.3084, 0.6363, 0.5882]]}, "run_times": ["r²SCAN and HSE06 on the channel's crystal in our DFT code (4 atoms): 11 s on 16 vCPUs (Intel Xeon).", "melt, quench and vibrations of the glass with PET-MAD, 6 runs (129 atoms): 1,015 to 3,380 s each on 4 vCPUs (AMD EPYC, Intel Xeon).", "r²SCAN relaxation of the glass in our DFT code, 6 runs (129 atoms): 356 to 575 s each on 16 vCPUs (Intel Xeon).", "levels of the glass in our DFT code, once with HSE06 and twice with dielectric-dependent PBE0, 6 runs (129 atoms): 550 to 1,030 s each on 16 vCPUs (Intel Xeon).", "melt and quench of the insulator on the channel with PET-MAD, 10 runs (314 atoms): 778 to 2,896 s each on 16 vCPUs (AMD EPYC, Intel Xeon).", "r²SCAN relaxation of the stack in our DFT code, 10 runs (404 atoms): 396 to 1,041 s each on 16 vCPUs (Intel Xeon)."]}